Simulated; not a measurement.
{"property": "migration barrier of a dopant or an impurity", "host": "Al", "host_structure": "fcc", "guest": "N", "defect": "interstitial N", "definition": "The highest point of the lowest path that was found on which the guest can travel without end in at least one direction, counted from the defect's lowest form (a form is a relaxed local minimum). As for diffusion in equilibrium, the path needn't pass through that form, though a guest that starts there has to get out of it first. The guest may take a host atom's site while that atom stays beside it (within 3.3 Å for the lowest form, unless the path has a lower one, and about 4.7 Å on the way). It leaves out the energy to form the defect, and any trapping at others.", "method": "Plane-wave PAW DFT in our DFT code, on the host's r²SCAN lattice, with the supercell fixed and all atoms free. Forms were relaxed from many starts and joined by climbing-image elastic bands, in r²SCAN at 420 eV, in 108 sites with 3×3×3 k-points. In all it took 16 relaxations and 12 bands in r²SCAN. r²SCAN's barrier is from single points on the deciding structures, at 520 eV with 6×6×6 k-points. It has no spin polarisation. There is no zero-point, thermal, spin–orbit or added dispersion term.", "known_errors": "r²SCAN missed 13 measured barriers of H, C, N and O in elemental metals by 0.18 eV on average (at worst 0.60 too high). No compound was checked. The search can miss a lower form or path. A second one, with other random starts and twice the effort, moved 3 of 97 barriers by over 0.1 eV. VASP, on the same structures, came within 0.02 eV of 18 r²SCAN barriers of closed-shell defects in hosts with a gap, on average, and 0.11 at worst.", "migration_barrier_eV": {"r2SCAN": 1.05}, "r2SCAN_barrier_is_for_travel": "in all three dimensions", "directions": {"about": "These are r²SCAN's as relaxed, and those by extent count from form A. Directions and planes are in the conventional cell, and stand for their equivalents, which together may span more dimensions than one path does. All but the lowest had a lighter search, and so are upper bounds.", "r2SCAN_barriers_by_extent_of_travel_eV": {"in all three dimensions": 1.04}}, "path": {"about": "Structures and energies here are r²SCAN's as relaxed, before the final single points, and energies count from form A. A letter stands for all of a form's copies by symmetry, and a hop may be taken either way. Up to five of the lowest forms are listed, with those on the path. Other atoms than those named may lie well off their sites.", "forms": {"A": {"r2SCAN_energy_eV": 0.0, "is": "N between the sites. Nearest to the guest are 4 Al at 1.85 Å."}, "B": {"r2SCAN_energy_eV": 0.82, "is": "N between the sites. Nearest to the guest are 6 Al at 2.03 to 2.04 Å."}}, "hops": [{"hop": 1, "between": ["B", "A"], "largest_moves": "N by 1.7 Å", "r2SCAN_energies_along_it_eV": [0.82, 0.93, 1.04, 0.72, 0.15, 0.0], "is_the_highest": true}], "a_sequence_of_hops_that_repeats": [1, 1], "at_the_highest_saddle": "Nearest to the guest are 3 Al at 1.84 to 1.91 Å and 1 Al at 2.21 Å."}, "r2SCAN_as_relaxed_by_sites_in_the_supercell_eV": {"108": 1.04}, "structures": {"about": "The cells are the host's r²SCAN ones. The atoms are those within 4.5 Å of the guest, in Å from it, as r²SCAN relaxed them. The saddle needn't lie beside the lowest form.", "space_group": "Fm-3m (225)", "conventional_cell_ang": [[3.992, 0.0, 0.0], [0.0, 3.992, 0.0], [0.0, 0.0, 3.992]], "supercell_ang": [[0.0, 0.0, 11.975], [11.975, 0.0, 0.0], [0.0, 11.975, 0.0]], "lowest_form": ["N 0.00 0.00 0.00", "Al 1.07 1.07 -1.07", "Al 1.07 -1.07 1.07", "Al -1.07 1.07 1.07", "Al -1.07 -1.07 -1.07", "Al -3.03 1.00 -1.00", "Al -3.03 -1.00 1.00", "Al -1.00 3.03 -1.00", "Al -1.00 1.00 -3.03", "Al -1.00 -3.03 1.00", "Al -1.00 -1.00 3.03", "Al 1.01 1.00 3.04", "Al 1.01 3.04 1.00", "Al 1.01 -1.00 -3.04", "Al 1.01 -3.04 -1.00", "Al 3.04 -1.00 -1.01", "Al 3.04 1.01 1.00", "Al -3.01 3.01 1.00", "Al -3.01 1.00 3.01", "Al -3.01 -1.00 -3.01", "Al -3.01 -3.01 -1.00", "Al 1.00 3.01 -3.01", "Al 1.00 -3.01 3.01", "Al -0.99 3.01 3.01", "Al 3.01 3.01 -1.00", "Al 3.01 -1.00 3.01", "Al 3.01 -3.01 1.00", "Al 3.01 1.00 -3.01", "Al -0.99 -3.01 -3.01"], "highest_saddle": ["N 0.00 0.00 0.00", "Al 0.68 0.31 1.68", "Al -1.68 0.31 -0.68", "Al 0.63 -1.69 -0.63", "Al 0.55 2.07 -0.55", "Al -1.45 -1.71 1.45", "Al 0.60 0.28 -2.71", "Al 2.71 0.28 -0.60", "Al -1.46 2.35 1.46", "Al 2.65 -1.71 1.41", "Al -1.41 -1.71 -2.65", "Al -1.42 0.29 3.42", "Al -3.42 0.29 1.42", "Al -1.39 2.27 -2.60", "Al 2.60 2.27 1.39", "Al -3.42 -1.73 -0.59", "Al 0.59 -1.73 3.42", "Al 0.59 -3.66 1.39", "Al -1.39 -3.66 -0.59", "Al 2.58 -1.69 -2.58", "Al 0.59 2.32 3.43", "Al -3.43 2.32 -0.59", "Al 2.56 2.25 -2.56", "Al -3.45 0.29 -2.66", "Al 2.66 0.29 3.45"]}, "warnings_in_any_run_including_those_set_aside": {"cutoff_below_recommended": "The cutoff of 420 eV is below the recommended 500 eV.", "neb_end_point": "The first end point is at least 0.817 eV higher than another geometry on the same side of the energy maximum, so the barrier from this end point is underestimated."}, "run_times": ["a stretch of the search, which is many r²SCAN relaxations and elastic bands, in our DFT code, 3 runs (109 atoms): 566 to 6,035 s each on 16 vCPUs (AMD EPYC).", "r²SCAN single point, at the higher cutoff and on the finer mesh, in our DFT code, 2 runs (109 atoms): 344 to 492 s each on 16 vCPUs (AMD EPYC)."]}